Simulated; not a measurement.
{"formula": "PbCo(SeO4)2", "space_group": "C2/m", "property": "refractive index and optical absorption", "method": {"name": "r²SCAN+U by independent particles, moved to HSE06's gap, without excitons, local fields, phonons or spin–orbit coupling", "program": "dft", "known_error": "We have no test on magnets, and in our tests on 54 other crystals with direct gaps over 1.2 eV, it missed the refractive index measured below the gap by 3% on average."}, "notes": ["In a magnet one shift for all transitions is crude, and those within an ion's own shell, which colour many such crystals, are missing. If p, d or f levels of Pb form a band edge, spin–orbit coupling mixes them, which can brighten a weak or forbidden transition, though not one that parity forbids, and can shrink the spread between polarisations.", "Spin–orbit coupling, which is left out, narrows the band gap by an estimated 0.21 eV, and may move the onsets by as much.", "The onsets share the error of HSE06's gap. In our tests on 44 magnetic insulators of 3d metals, HSE06 missed the measured gap, mostly an edge of absorption, by 0.7 eV on average, and was usually too wide.", "The remaining notes are on the crystal's structure and ground state.", "In our tests on oxides, the gap in r²SCAN with a U missed measured ones by 0.5 eV on average, and was about as often too wide as too narrow.", "With spin–orbit coupling a gap in r²SCAN+U is usually too narrow, so it needn't be nearer the real one than the gap without.", "r²SCAN+U can choose the wrong magnetic order, or give one to a crystal that really has none."], "structure": {"cell": {"a": 8.265, "b": 5.528, "c": 7.57, "beta": 94.33}, "sites": [["Pb", "2a", 0, 0, 0], ["Co", "2c", 0, 0, 0.5], ["Se", "4i", 0.3719, 0, 0.7163], ["O", "4i", 0.243, 0, 0.5424], ["O", "4i", 0.2975, 0, 0.9118], ["O", "8j", 0.0122, 0.2546, 0.2898]], "relaxed_in": "r²SCAN+U (U = 2.3 eV on Co)", "starting_structure": "a calculated one from the Alexandria database"}, "values": {"refractive_index_at_long_wavelengths": 1.88, "electronic_permittivity": 3.54, "refractive_index_at_589_nm": 1.92, "refractive_index_at_589_nm_by_polarisation": {"at 8° from b": 1.9, "at 8° from a": 1.91, "nearly perpendicular to the ab plane": 1.96}, "birefringence_at_long_wavelengths": 0.055, "birefringence_at_589_nm": 0.057, "abbe_number": 32, "onset_of_direct_absorption_at_1_per_μm_eV": 4.61, "onset_above_band_gap_eV": 0.29, "onset_of_direct_absorption_at_10_per_μm_eV": 5.27, "direct_absorption_at_589_nm_per_μm": 0, "efficiency_of_an_ideal_solar_cell_0.5_μm_thick_by_direct_absorption_percent": 0.0}, "ground_state": {"method": "r²SCAN+U", "program": "dft", "energy_above_hull_meV_per_atom": 16, "magnetic_order": "antiferromagnetic"}, "notes_on_the_results": {"notes": ["Every transition is moved up by 0.89 eV, which makes the least direct gap 4.32 eV, as in HSE06. That is also its band gap.", "The transition across r²SCAN+U's least direct gap is forbidden or nearly so: its Kane energy 2|p|²/m is under 0.01 eV. The first transition at that point whose mean Kane energy is 1 eV or more lies 0.97 eV higher.", "Some polarisation reaches 1 per μm at 4.59 eV, and at 4.79 eV all of them do, a spread of 0.20 eV. The first polarisation lies at 46° from c and the last at 7° from b, 80° apart.", "Up to 11 eV, the mean ε₂, smoothed by 0.1 eV, has peaks of 3.8 at 7.5 eV, 3.7 at 8.3 eV and 4.0 at 10.0 eV."]}, "run_times": {"this_property": ["HSE06 single point with band energies (24 atoms, 16 k-points, bands at 8 k-points, spin-polarised): 2.0 min on 16 vCPUs (Intel Xeon).", "r²SCAN+U single point with independent-particle optics (24 atoms, 128 k-points, 195 bands, k·p interpolation between the k-points, spin-polarised): 3.6 min on 16 vCPUs (Intel Xeon).", "r²SCAN+U single point with independent-particle optics (24 atoms, 128 k-points, 1 k-point for the optics, 49 empty bands, spin-polarised): 3.3 min on 16 vCPUs (Intel Xeon).", "Together these used 2.4 vCPU-hours."]}}